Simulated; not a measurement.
{"formula": "CrC", "space_group": "P-6m2", "property": "relaxed structure and formation energy", "method": {"name": "r²SCAN", "program": "dft", "known_error": "On alloys and other crystals with few anions or none in our tests, it missed measured formation enthalpies by 0.05 eV per atom and volumes by 1.5% on average. Its competing phases and elements may have used one too. Put on one zero, their energies agreed within 0.13 meV per atom in nine of ten, but about one magnetic run in fifty ended in another state."}, "notes": ["A learned potential took the relaxation's first steps, and DFT finished it. No distortion of lower symmetry was looked for, except any that an order of spins or orbitals brings, so the crystal may be unstable against one.", "The hull is built from a list of measured and predicted phases of these elements, in the same method. Most of those were relaxed by a learned potential and then loosely by DFT, which in a few left the potential's cell as it was.", "In our tests the cohesive energies of 22 transition metals missed by 0.4 eV per atom on average, and a compound carries its elements' errors in proportion.", "The states at the Fermi level are averaged over about 0.1 eV.", "The relaxed crystal is itself among the listed phases, one from the Materials Project.", "r²SCAN puts the magnetic metals Cr, Fe and Co too low in energy beside many of their compounds, so one that has been made can seem unstable, most of all where that element is among its competing phases. In our tests, the formation energies of CoSb, Co₂P, Zr₂Co, HfCo₂, FeGe, FeSi and Cr₃Si lay about 0.1 to 0.2 eV per atom above measured ones, but those of Pt's alloys with Cr or Fe (CrPt₃, FePt, FePt₃ and Fe₃Pt) lay about as far below."], "values": {"formation_energy_eV_per_atom": 0.085, "energy_above_hull_meV_per_atom": 89, "cohesive_energy_eV_per_atom": 5.47, "band_gap_eV": 0.0, "states_at_fermi_level_per_eV_per_atom": 0.3, "unenhanced_sommerfeld_coefficient_mJ_per_K2_per_mol_of_atoms": 0.71, "density_g_per_cm3": 6.49, "volume_Å3_per_atom": 8.18, "magnetic_order": "none", "dimensions_of_bonding": 3, "is_polar": false, "nearest_neighbours_Å": {"Cr–C": 2.03}, "neighbours": {"Cr": "6 C at 2.03 Å and 8 Cr (2 at 2.60 and 6 at 2.69 Å) [CrC₆ trigonal prism]", "C": "6 Cr at 2.03 Å"}, "lowest_mixture_of_other_formulas": [{"formula": "Cr3C2", "space_group": "Pnma", "share_of_atoms": 0.833, "formation_energy_eV_per_atom": -0.004, "structure_is_from": "the Materials Project"}, {"formula": "C", "share_of_atoms": 0.167}], "energy_above_that_mixture_meV_per_atom": 89}, "structure": {"cell": {"a": 2.694, "c": 2.604}, "sites": [["Cr", "1a", 0, 0, 0], ["C", "1d", "1/3", "2/3", 0.5]], "relaxed_in": "r²SCAN", "before_relaxation": {"source": "a calculated one from the Alexandria database", "space_group": "P-6m2", "cell": {"a": 2.707, "c": 2.623}, "sites": [["Cr", "1a", 0, 0, 0], ["C", "1d", "1/3", "2/3", 0.5]]}}, "notes_on_the_results": {"notes": ["Through its 6 C, Cr shares faces with 2 Cr, edges with 6 Cr, and corners with 12 Cr (Cr–C–Cr 135°).", "The formation energy is relative to antiferromagnetic bcc Cr and graphite.", "Another structure of this formula, one from the Materials Project in space group Fm-3m, lies 14 meV per atom above the crystal.", "No lower state came from starting with parallel or opposed spins."]}, "run_times": {"relaxation_and_ground_state": ["The learned potential PET-OMat, first guess at the structure, which DFT may not use (2 atoms): 9 s on 4 vCPUs (AMD EPYC).", "r²SCAN single point, 21 runs: from 5 s (2 atoms, 9×9×9 k-mesh, spin-polarised) to 20 s (4 atoms, 2,916 k-points, spin-polarised, light settings) on 4 vCPUs (AMD EPYC), summing to 3.4 min.", "r²SCAN single point, 4 runs (8 atoms, spin-polarised, light settings): from 10 s to 15 s (both of those: 2,000 k-points) on 16 vCPUs, summing to 52 s.", "r²SCAN relaxation, 2 runs (2 atoms): 12 s (19×19×19 k-mesh, 6 steps) and 18 s (25×25×25 k-mesh, 7 steps) on 4 vCPUs (AMD EPYC).", "r²SCAN single point with band energies (2 atoms, 15×15×15 k-mesh, bands at 807 k-points): 8 s on 4 vCPUs (AMD EPYC).", "Together these used 31 vCPU-minutes."]}}